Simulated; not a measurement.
{"formula": "NaAmTiO4", "space_group": "P2_1/m", "property": "Bader charges", "method": {"name": "r²SCAN, with Bader's analysis of the density", "program": "our DFT code", "known_error": "In our tests on over 100 crystals, our DFT code's and VASP's mean charges of an element differed by 0.01 e in the median, and by about 0.3 e at most, in perchlorates, where our DFT code's match a calculation with all the electrons."}, "notes": ["Sites are numbered by element in the order of the structure's list, and are given only where an element's atoms differ by 0.05 e or more.", "A Bader charge is not an oxidation state: in a salt it's usually smaller, and in an alloy it also counts how the atoms share the space.", "Our own script averages the atoms' charges, and gives any maximum of the density on a bond between two like atoms of a non-metal or metalloid to those atoms.", "Electrons between the atoms, as in an electride, count as an atom's unless the density has a maximum there.", "The values leave out spin–orbit coupling.", "The remaining notes are on the crystal's structure and ground state.", "Nearly all the compounds of Am from which the hull is built are copies of like elements' compounds, so a missing competing phase is likelier than usual.", "A partly filled 5f shell has several states in r²SCAN, and a calculation can end in one that is up to 0.1 eV per atom above the lowest, with another gap and another ranking of the magnetic orders. An order of the 5f electrons can distort a crystal far more here than it really does: in our tests it strained a cubic one by 3.5%. In our tests against measurement, r²SCAN bound trivalent americium too weakly, by about 0.8 eV for each Am atom, and tetravalent by 0.4. So it can make americium divalent where it really isn't.", "The ground state's moments on americium are the spins alone, without the orbital moments that spin–orbit coupling brings. In trivalent americium, the usual kind, the orbital moment cancels the spin, so americium may really have no moment.", "r²SCAN puts the filled 5f levels of americium too high and the empty ones too low, which can close a gap, and then makes its magnetic order unreliable.", "Without a U, r²SCAN can turn an insulating oxide or halide with moments into a metal.", "r²SCAN can give a metal moments that are too large, or that the real one lacks, and can choose the wrong order."], "caution": "The crystal's structure or ground state is in some doubt; see the notes after the results.", "structure": {"cell": {"a": 7.449, "b": 3.731, "c": 12.915, "beta": 90.06}, "sites": [["Na", "2e", 0.1239, 0.25, 0.0813], ["Na", "2e", 0.627, 0.25, 0.0851], ["Am", "2e", 0.1246, 0.25, 0.3894], ["Am", "2e", 0.6255, 0.25, 0.3964], ["Ti", "2e", 0.1246, 0.25, 0.7708], ["Ti", "2e", 0.6245, 0.25, 0.7718], ["O", "2e", 0.1145, 0.25, 0.9056], ["O", "2e", 0.1407, 0.25, 0.5701], ["O", "2e", 0.3726, 0.25, 0.266], ["O", "2e", 0.3747, 0.25, 0.7433], ["O", "2e", 0.6072, 0.25, 0.5717], ["O", "2e", 0.6348, 0.25, 0.9071], ["O", "2e", 0.8743, 0.25, 0.7262], ["O", "2e", 0.8784, 0.25, 0.2667]], "relaxed_in": "r²SCAN", "starting_structure": "a guess, made by putting other elements into another crystal's structure, with its cell estimated from like compounds, by learned potentials and a fit to DFT's volumes"}, "values": {"mean_charges_e": {"Na": 0.89, "Am": 2.05, "Ti": 2.27, "O": -1.3}, "charges_of_unlike_sites_e": {"O1": -1.26, "O2": -1.38, "O3": -1.29, "O4": -1.29, "O5": -1.35, "O6": -1.26, "O7": -1.29, "O8": -1.29}, "mean_basin_volumes_Å3": {"Na": 9.0, "Am": 17.0, "Ti": 7.0, "O": 14.2}}, "ground_state": {"method": "r²SCAN", "program": "our DFT code", "energy_above_hull_meV_per_atom": 40, "magnetic_order": "ferromagnetic", "kind_of_order_is_decided_in_this_method": false}, "notes_on_the_results": {"notes": ["The remaining notes are on the crystal's structure and ground state.", "The crystal's relaxation began in space group P4/nmm with 14 atoms in the primitive cell, and didn't keep that symmetry.", "The magnetic order is undecided, since an order that lay near or below parallel spins in rougher runs has no final run on this structure.", "Spin–orbit coupling takes the ground state's density of states at the Fermi level from 0.14 to 0.21 per eV per atom."]}, "run_times": {"this_property": ["Our DFT code, r²SCAN single point with Bader charges (56 atoms, 128 k-points, spin-polarised): 13 min on 16 vCPUs (Intel Xeon)."]}}